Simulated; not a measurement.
{"formula": "MoRh5Pt6", "space_group": "Immm", "property": "optical response and colour of a metal", "method": {"name": "r²SCAN", "program": "dft", "known_error": "In our tests on 21 metals, its reflectance near 633 nm missed the measured one by 4 percentage points in the median, but by 19 to 28 in copper, TiN and AuAl₂, and in an earlier test by 38 in VN."}, "notes": ["The spectrum is that of independent particles, without local fields or spin–orbit coupling. The free electrons' damping isn't calculated, but taken as 0.1 eV. The transitions between bands are smeared by 0.1 eV, and their lifetimes, which would smooth peaks and dips, are left out.", "A reflectance is a flat surface's at normal incidence, and the colour is that of its mirror reflection in daylight. They and ε are means over polarisations. The film is free-standing and has that mean ε, and the sunlight is AM1.5G. The sphere is far smaller than the wavelength, and a value for a range is a mean over photon energy.", "The lowest plasmon is taken as the first energy at which ε₁ rises through zero with an ε₂ under 2, or under 5 if that zero is sharp."], "values": {"unscreened_plasma_energy_of_free_electrons_eV": 4.53, "least_unscreened_plasma_energy_over_polarisations_eV": 4.22, "polarisation_of_plasmon_and_onset": "along b", "lowest_plasmon_eV": null, "interband_onset_eV": null, "reflectance_percent": {"450 nm": 73, "550 nm": 75, "633 nm": 77, "650 nm": 77}, "permittivity_at_633_nm": {"ε1": -26, "ε2": 34}, "interband_ε2": {"0.5 eV": 237, "0.75 eV": 124, "1 eV": 89, "1.25 eV": 68, "1.5 eV": 52, "2 eV": 33, "3 eV": 16, "5 eV": 5.1}, "plasmonic_quality_−ε1/ε2_at_633_nm": 0.77, "colour_CIELAB": {"L*": 90, "a*": 0, "b*": 1, "C*": 1}, "sunlight_absorbed_by_an_opaque_piece_percent": 22, "daylight_through_a_10_nm_film_percent": 11, "width_of_hyperbolic_range_eV": 0.0, "absorption_of_a_small_sphere_in_water_um2_per_um3": {"400 to 700 nm": 7.8, "700 to 1350 nm": 1.8}, "mean_interband_ε2_from_800_to_2500_nm": 101}, "structure": {"cell": {"a": 3.865, "b": 7.803, "c": 11.62}, "sites": [["Mo", "2a", 0, 0, 0], ["Rh", "2d", 0.5, 0, 0.5], ["Rh", "4i", 0, 0, 0.3386], ["Rh", "4j", 0.5, 0, 0.161], ["Pt", "4h", 0, 0.2544, 0.5], ["Pt", "8l", 0, 0.2478, 0.167]], "relaxed_in": "r²SCAN", "starting_structure": "a calculated one from the Alexandria database"}, "ground_state": {"method": "r²SCAN", "program": "dft", "energy_above_hull_meV_per_atom": 35, "magnetic_order": "none"}, "notes_on_the_results": {"notes": ["The free electrons' plasma energy is 4.53 eV (4.3 along a, 5.0 along b and 4.2 along c). The plasmon is given for light polarised along b, where the crystal conducts best. That polarisation's ε₁ first rises through zero at 8.36 eV, but with an ε₂ of 2.7 that is too damped to count as a plasmon. With such a loss a zero counts only if its width is under a fifth of its energy, and this one's width is 5.23 eV. That polarisation has no plasmon up to 24 eV.", "For light polarised along b, the ε₂ of the transitions between bands is already over 1 at 0.3 eV, the lowest energy that is looked at, so no onset is given.", "The absorption of a small sphere of it in water has no strong, clear peak between 0.5 and 5 eV, but rises to 86 μm² per μm³ by 5 eV. The sphere's plasmon needs ε₁ near −3.5 and a small ε₂."]}, "run_times": {"this_property": ["r²SCAN single point with independent-particle optics (12 atoms, 400 k-points, 100-point k-mesh for the optics, 219 bands, k·p interpolation between the k-points): 3.6 min on 4 vCPUs (AMD EPYC)."]}}